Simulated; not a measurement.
{"formula": "KHfS2F", "space_group": "P2_1/m", "property": "point defect", "of": {"defect": "Al on Hf's site"}, "method": {"name": "DD-RSH-CAM supercell at one k-point, with the atoms held where r²SCAN left them after a search in PBEsol, and corrected for its size", "program": "VASP 6.6.1, with our DFT code for the band gap and the permittivities, and pydefect 0.10.1 for the correction", "known_error": "Four deep acceptors' levels were 0.4 to 1.2 eV deeper than measured."}, "notes": ["Charges from +3 to −1 were calculated, in a supercell of 50 atoms whose images lie 10.3 Å apart. There, at one mean-value k-point, away from Γ, VASP relaxed 19 defect structures with PBEsol, and then, with r²SCAN, the best at each charge that the defect held. A relaxation stops, often at its first step in the second functional, once it is predicted to gain under 4 meV more in the first or 8 meV in the second, and that gain is counted. One that runs out of steps may have up to 50 meV left. The size correction (after Kumagai and Oba) uses a static permittivity of 6 to 27 by axis.", "This Al has no valence electron left to give once the defect's charge is −1, so at +1 and +3 the further holes are on the host's atoms. Only the nearest neighbours are listed, so longer bonds may be left out.", "The remaining notes are on the crystal's structure and ground state.", "The gap in r²SCAN is typically 20 to 30% too narrow, by our tests."], "values": {"host_band_gap_eV": 3.7, "stable_charges": [3, 1, -1], "transition_levels": [{"charges": "+3/+1", "above_valence_band_eV": 1.29, "below_conduction_band_eV": 2.41}, {"charges": "+1/-1", "above_valence_band_eV": 1.57, "below_conduction_band_eV": 2.13}]}, "structure": {"cell": {"a": 7.565, "b": 3.702, "c": 8.61, "beta": 107.87}, "sites": [["K", "2e", 0.203, 0.25, 0.3039], ["Hf", "2e", 0.3259, 0.25, 0.8231], ["S", "2e", 0.657, 0.25, 0.3662], ["S", "2e", 0.6822, 0.25, 0.9657], ["F", "2e", 0.0506, 0.25, 0.7591]], "relaxed_in": "r²SCAN", "starting_structure": "a guess, made by putting other elements into another crystal's structure, and relaxing or resizing it with learned potentials"}, "ground_state": {"method": "r²SCAN", "program": "our DFT code", "energy_above_hull_meV_per_atom": 0, "magnetic_order": "none"}, "notes_on_the_results": {"notes": ["VASP then ran DD-RSH-CAM on six of the defect's structures and on the perfect cell, with the atoms held. Those are the states that were stable in r²SCAN or might become so, and the hybrid hasn't tested any other charge. The valence-band top is the perfect cell's highest level, moved by r²SCAN's step from its k-point to the true top, and the gap of 3.7 eV is DD-RSH-CAM's by our DFT code. These values leave out spin–orbit coupling, which hardly changes the ground state's gap. DD-RSH-CAM's share of exact exchange falls from 100% at short range to 24% at long range, which is the inverse of the crystal's electronic permittivity, and is half way between at 0.4 Å. Where a band edge is made of d levels whose shell isn't full, DD-RSH-CAM's gap can be far too wide: by 1 to 3 eV in the monoxides from MnO to NiO (Liu et al., 2020, J. Phys.: Condens. Matter 32, 015502). In our tests it is 0.7 eV too wide in TiO₂, whose shell is empty, and in LiCoO₂, whose cobalt has no moment, it is 6.5 eV where HSE06 gives 4.2.", "As the Fermi level rises through the gap, the defect's charge goes from +3 to +1, then −1. (+3/+1) lies 1.29 eV above the valence-band top and 2.41 eV below the conduction-band bottom. It takes more than one electron at once (negative U), and there the charge +2 lies 0.17 eV higher. (+1/−1) lies 1.57 eV above the valence-band top and 2.13 eV below the conduction-band bottom. It takes more than one electron at once (negative U), and there the charge 0 lies 0.51 eV higher.", "Counting from the valence-band top, the study from r²SCAN's energies, in HSE06's gap of 2.7 eV, has (+3/+1) at 0.67 eV; (+1/0) unsettled at 0.72 eV; (0/−1) at 0.97 eV. That puts (+3/+1) 2.08 eV and (0/−1) 1.78 eV below HSE06's conduction-band bottom. That study's energy at a charge of 0 isn't plain r²SCAN's, whose self-interaction tends to spread a carrier. The trapped hole's energy is taken from its orbital, as calculated in the same structure without that carrier.", "At a charge of −1, it has 1 F at 1.77 Å and 5 S at 2.44 to 2.58 Å, where Hf had 1 F at 1.98 Å and 5 S at 2.50 to 2.61 Å. At a charge of +1, it has 1 F at 1.90 Å and 3 S at 2.21 to 2.24 Å, where Hf had 1 F at 1.98 Å and 5 S at 2.50 to 2.61 Å (of which 2 S are now 3.07 to 3.17 Å away), and lies 0.4 Å off the site, and one S atom has moved 3.5 Å off its site, and two S have formed a bond of 2.07 Å. At a charge of +3, it has 1 F at 1.78 Å and 3 S at 2.17 to 2.31 Å, where Hf had 1 F at 1.98 Å and 5 S at 2.50 to 2.61 Å (of which 2 S are now 3.20 to 3.24 Å away), and lies 0.9 Å off the site, and one S atom has moved 3.5 Å off its site, and two S have formed a bond of 2.08 Å.", "With self-interaction taken out, the study in r²SCAN traps a hole 0.97 eV from the valence-band top, at a charge of 0. Methods can differ by half an eV or more on such a carrier, even on one structure."]}, "run_times": {"this_property": ["Our DFT code, r²SCAN DFPT permittivity and Born charges with their ground state (10 atoms, 72 k-points, further k-points of its own for the field's response): 34 s on 16 vCPUs (AMD EPYC).", "Our DFT code, RPA@r²SCAN dielectric matrix at one q-point with its ground state (10 atoms, 3 k-points, 957 empty bands, 150 eV screening cutoff): 10 s on 16 vCPUs (AMD EPYC).", "Our DFT code, DD-RSH-CAM single point (10 atoms, 48 k-points): 2.0 min on 16 vCPUs (Intel Xeon).", "Our DFT code, DD-RSH-CAM's screened stand-in single point with band energies (10 atoms, 48 k-points, bands at 2 k-points): 1.8 min on 16 vCPUs (Intel Xeon).", "Our DFT code, r²SCAN single point (10 atoms, 36 k-points): 15 s on 4 vCPUs (Intel Xeon).", "Our DFT code, HSE06 single point with band energies (10 atoms, 48 k-points, bands at 2 k-points): 1.9 min on 16 vCPUs (Intel Xeon).", "Our DFT code, r²SCAN single point with band energies (10 atoms, 80 k-points, bands at 4 k-points): 20 s on 4 vCPUs (Intel Xeon).", "Our DFT code, r²SCAN DFPT Γ-point phonons, permittivity and Born charges with their ground state (10 atoms, 72 k-points, further k-points of its own for the field's response): 42 s on 16 vCPUs (AMD EPYC).", "pydefect, finite-size charge corrections, 32 runs: 2 to 3 s each on 4 vCPUs (Intel Xeon), summing to 68 s.", "Its runs, timed or not, include those on the perfect crystal, and the semilocal search for the defect's structures."]}}